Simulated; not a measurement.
{"formula": "C5H4N2O3S2", "space_group": "P-1", "property": "band gap", "method": {"name": "HSE06, without phonons or spin–orbit coupling, but for the values that name the coupling", "program": "dft", "known_error": ""}, "notes": ["Coordinates of k are in the reciprocal axes of the conventional cell."], "structure": {"cell": {"a": 5.737, "b": 7.32, "c": 8.914, "alpha": 103.13, "beta": 101.35, "gamma": 104.05}, "sites": [["C", "2i", 0.0037, 0.2694, 0.1409], ["C", "2i", 0.014, 0.5382, 0.7662], ["C", "2i", 0.1105, 0.6548, 0.2567], ["C", "2i", 0.2286, 0.3403, 0.5817], ["C", "2i", 0.3239, 0.7435, 0.1962], ["H", "2i", 0.1733, 0.1336, -0.008], ["H", "2i", 0.2862, 0.3961, 0.0558], ["H", "2i", 0.3728, 0.0296, 0.3332], ["H", "2i", 0.4323, -0.0015, 0.7912], ["O", "2i", 0.1469, 0.8832, 0.8542], ["O", "2i", 0.3561, 0.2884, 0.4965], ["O", "2i", 0.4052, 0.6432, 0.1], ["N", "2i", 0.1692, 0.2665, 0.0572], ["N", "2i", 0.4235, 0.9395, 0.25], ["S", "2i", 0.0025, 0.8253, 0.3698], ["S", "2i", 0.2551, 0.5857, 0.6754]], "relaxed_in": "r²SCAN+rVV10", "starting_structure": "a measured one from the Crystallography Open Database"}, "values": {"band_gap_eV": 3.04, "gap_type": "indirect", "valence_top_at": "zone-boundary point k = (0, 0.5, −0.5)", "conduction_bottom_at": "zone-boundary point k = (0.5, 0, −0.5)", "least_direct_gap_eV": 3.27, "least_direct_gap_at": "zone-boundary point k = (0, 0.5, −0.5)", "band_gap_with_spin_orbit_eV": 3.04}, "ground_state": {"method": "r²SCAN+rVV10", "program": "dft", "energy_above_hull_meV_per_atom": 160, "band_gap_eV": 2.28, "magnetic_order": "none"}, "notes_on_the_results": {"notes": ["Spin–orbit coupling doesn't change the gap in r²SCAN on this structure, and so is taken not to change HSE06's.", "The remaining notes are on the crystal's structure and ground state.", "Its volume ends 6% smaller than in the measured structure from which it began. The calculation leaves out thermal and zero-point expansion."]}, "run_times": {"this_property": ["HSE06 single point with band energies (32 atoms, 36 k-points, bands at 6 k-points): 35 s on 16 vCPUs (AMD EPYC).", "r²SCAN single point (32 atoms, 36 k-points): 9 s on 4 vCPUs (AMD EPYC 9R45).", "r²SCAN single point (32 atoms, 128 k-points): 9 s on 16 vCPUs (AMD EPYC).", "r²SCAN single point with band energies (32 atoms, 36 k-points, bands at 116 k-points): 12 s on 16 vCPUs (AMD EPYC).", "r²SCAN single point with band energies, 2 runs (32 atoms, 36 k-points): 10 s (bands at 15 k-points) and 22 s (bands at 30 k-points) on 4 vCPUs.", "r²SCAN+SOC single point with band energies (32 atoms, 36 k-points, with a search for the band edges over many further k-points): 18 s on 16 vCPUs (AMD EPYC).", "Together these used 22 vCPU-minutes.", "Of these, the runs added for a study of the band edges with spin–orbit coupling (methods run: r²SCAN, r²SCAN+SOC) used 13 vCPU-minutes.", "A calculation may also rest on runs that weren't added for it."]}}